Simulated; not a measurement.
{"formula": "Cr2RuC", "space_group": "R3m", "property": "Bader charges", "method": {"name": "r²SCAN, with Bader's analysis of the density", "program": "our DFT code", "known_error": "In our tests on over 100 crystals, our DFT code's and VASP's mean charges of an element differed by 0.01 e in the median, and by about 0.3 e at most, in perchlorates, where our DFT code's match a calculation with all the electrons."}, "notes": ["A Bader charge is not an oxidation state: in a salt it's usually smaller, and in an alloy it also counts how the atoms share the space.", "Our own script averages the atoms' charges, and gives any maximum of the density on a bond between two like atoms of a non-metal or metalloid to those atoms.", "Electrons between the atoms, as in an electride, count as an atom's unless the density has a maximum there.", "The remaining notes are on the crystal's structure and ground state.", "r²SCAN puts the magnetic metals Cr, Fe and Co too low in energy beside many of their compounds, so one that has been made can seem unstable, most of all where that element is among its competing phases.", "r²SCAN can give a metal moments that are too large, or that the real one lacks, and can choose the wrong order."], "caution": "The crystal's structure or ground state is in some doubt; see the notes after the results.", "values": {"mean_charges_e": {"Cr": 1.02, "Ru": -0.55, "C": -1.49}, "mean_basin_volumes_Å3": {"Cr": 8.8, "Ru": 16.3, "C": 8.9}}, "structure": {"cell": {"a": 2.782, "c": 19.197}, "sites": [["Cr", "3a", 0, 0, 0], ["Cr", "3a", 0, 0, 0.2164], ["Ru", "3a", 0, 0, 0.4411], ["C", "3a", 0, 0, 0.6064]], "relaxed_in": "r²SCAN", "starting_structure": "a calculated one from the Alexandria database"}, "ground_state": {"method": "r²SCAN", "program": "our DFT code", "energy_above_hull_meV_per_atom": 70, "magnetic_order": "antiferromagnetic"}, "notes_on_the_results": {"notes": ["The remaining notes are on the crystal's structure and ground state.", "In its magnetic order, a distortion strains the crystal by up to 0.2% and shifts atoms by up to 0.01 Å, which is averaged out in the structure that is given."]}, "run_times": {"this_property": ["Our DFT code, r²SCAN single point with Bader charges (8 atoms, 1,050 k-points, spin-polarised): 62 s on 16 vCPUs (AMD EPYC)."]}}